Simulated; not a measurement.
{"film": "amorphous In–Ga oxide (In:Ga = 1:5)", "defect": "an oxygen vacancy", "method": "Plane-wave PAW DFT in VASP 6.6.1, with the potentials In_d, Ga_d_GW, Zn, O and H, at 450 eV, in a periodic amorphous cell of about 72 metal atoms, made self-consistent at the one k-point (¼, ¼, ¼). Each run begins with a rough one in PBEsol, which in a charged cell gives a BRMIX warning, as it starts from neutral atoms. Every run is a single point at a structure that r²SCAN relaxed in our DFT code, in a cell that a learned potential had quenched. A defect's structure is a minimum from a search about one site. It needn't be the lowest there, nor its charge the stable one. The cell has one defect for about 100 O, and a uniform background cancels any charge. Its O are matched to the perfect film's by the least movement, which also names any vacant site, and a distance from the defect is from the nearest of that site and its H. r²SCAN and LAK are meta-GGAs, and HSE06 is a screened hybrid. A quadrupole coupling, as NMR sees it, is C_Q = eQV_zz/h, where V_zz is the largest principal value in size of the electric field gradient at the nucleus, with the atoms at rest and no spin. η is that tensor's asymmetry, from 0 to 1, and near 1 the sign of C_Q means little. Q is 2.85783 for ²H, −25.58 for ¹⁷O, 772 for ¹¹⁵In, 107 for ⁷¹Ga and 122 for ⁶⁷Zn, in mb (Pyykkö, Mol. Phys. 116, 1328, 2018), the last good to 8%. The cores are frozen, so their polarisation is left out. The atoms described are any H, any hydroxyl's O, the nearest metal to any H on metal and, where electrons are trapped, the nearby metal or pair of metals whose spheres gain most s electrons in r²SCAN. Beside an H, those must also match the metals that hold the electrons in our DFT code. If that leaves no O or no metal, the most changed one is added, which is that within 4 Å whose 1s level the defect moves most, up or down. In, Ga and Zn count as bonded to O within 2.65, 2.35 and 2.5 Å, and to H within 2.45, 2.2 and 2.25, and H to O within 1.3.", "film's_making": "The film is modelled by 8 cubic, periodic and stoichiometric cells of 180 atoms, with no surface and no hydrogen of their own. A learned potential cooled each from a melt, at 10 K/ps from 1,900 to 700 K, at no pressure. r²SCAN relaxed the cells to zero pressure, though a cube keeps a shear stress of about 1 GPa, and aged them: it put a vacancy (neutral, and +2) or a proton at each O, or a hydride beside each metal atom, relaxed, undid that and relaxed again, and kept any form that was over 0.04 eV lower with no O–O or metal–metal bond. A wider search can still find lower ones. A sputtered or ALD film isn't made so, and its structure may differ.", "known_errors": "Against PySCF's r²SCAN with all electrons in 11 small molecules, the gradients at In, Ga and Zn were on average 10 to 12% too small with the usual potentials, and 2 to 4% with semicore ones, which free the next s and p shells. With either they were about 4% too small at O, and 3% too large at H. In four cells of amorphous InGaZnO₄, semicore potentials raised In's by 10%, Ga's by 9% and Zn's by 4%. No value here is corrected for that. In five defects' cells with the usual potentials, a cutoff of 600 eV or four k-points moved an element's in r²SCAN by under 1% on average. No larger cell was tried, and no second code has repeated a film.", "lab_check": "Against seven measured couplings of Zn, Ga and O in crystalline oxides and hydroxides, r²SCAN's median miss was 20%, which misses our bar of 15%, LAK's 20% and HSE06's 18%. r²SCAN's were 20 to 26% too small at three Ga, 43% at the one Zn, and up to 17% too large at three O. With semicore potentials, which we tried afterwards, its median miss was 18%. We found none at In or H, or in a film.", "series": "Quadrupole couplings: oxygen vacancies in amorphous In–Ga oxide (In:Ga = 1:5)", "cell": {"name": "cell 5, site 147", "atoms_with_no_defect": "In12 Ga60 O108", "side_Å": 12.96, "film's_density_g/cm³": 5.5}, "charge": "+2", "metals_about_the_vacant_site_in_the_perfect_film": "Ga3", "atoms_within_4_Å_of_the_defect_or_described_below,_by_their_numbers_in_this_cell,_xyz_in_Å": "the vacant site: 0.00 0.00 0.00; O 153: -0.79 1.05 1.06; Ga 65: 0.80 0.20 2.00; Ga 62: 1.55 -0.19 -1.62; Ga 42: -2.22 0.05 0.41; O 98: -2.01 -1.61 -0.40; O 72: 1.58 -1.91 -0.98; O 92: 0.24 0.54 -2.64; O 86: 2.47 1.02 -0.54; O 129: -0.20 -1.16 2.66; O 130: 2.41 -0.89 1.41; O 116: -2.94 1.05 -0.98; Ga 50: -1.18 2.91 1.23; O 117: 2.01 1.51 2.25; In 1: -1.70 1.12 -2.75; Ga 35: 3.36 0.73 1.11; O 125: -3.21 -0.64 1.85; Ga 36: 2.80 -2.48 0.43; Ga 43: 0.71 -3.31 -1.84; O 112: -1.16 3.10 -2.12; O 170: 0.08 3.96 0.32", "nuclei": [{"nucleus": "¹⁷O of atom 153", "is": "the most changed O within 4 Å", "neighbours_(and_how_many_O_each_metal_has)": "Ga at 1.86 Å (4 O), Ga at 1.91 Å (4 O), Ga at 2.03 Å (4 O)", "from_the_defect_Å": 1.69, "in_the_perfect_film": "Ga at 1.83 Å (4 O), Ga at 1.95 Å (5 O), Ga at 2.00 Å (4 O), In at 2.62 Å (6 O)", "moved_from_there_Å": 0.86, "in_the_perfect_film_in_r²SCAN": {"C_Q_MHz": 4.05, "η": 0.74}, "C_Q_MHz": {"r²SCAN": 5.69, "LAK": 5.29, "HSE06": 5.93}, "η": {"r²SCAN": 0.25, "LAK": 0.28, "HSE06": 0.23}}, {"nucleus": "⁷¹Ga of atom 65", "is": "the most changed metal within 4 Å", "neighbours": "O at 1.80, 1.81, 2.03 and 2.03 Å; nearest metal Ga at 2.76 Å", "from_the_defect_Å": 2.16, "in_the_perfect_film": "O at 1.82, 1.85, 1.87 and 2.00 Å; nearest metal Ga at 2.85 Å", "moved_from_there_Å": 0.39, "in_the_perfect_film_in_r²SCAN": {"C_Q_MHz": 29.3, "η": 0.76}, "C_Q_MHz": {"r²SCAN": -44.9, "LAK": -45.1, "HSE06": -47.2}, "η": {"r²SCAN": 0.55, "LAK": 0.55, "HSE06": 0.54}}], "other_atoms_within_4_Å": {"columns": "the atom (and its neighbours), its distance from the defect in Å, C_Q in MHz in the perfect film in r²SCAN, the same here in r²SCAN, LAK and HSE06, and η here in r²SCAN", "rows": ["Ga 62 (4 O, was 5 O) 2.24 8.9 17.1 17.2 17.9 0.71", "Ga 42 (4 O, was 5 O) 2.26 -12.1 17.3 17.1 17.8 0.36", "O 98 (InGa2) 2.61 4.64 4.65 4.41 4.79 0.31", "O 72 (Ga3) 2.67 6.24 5.96 5.55 6.18 0.58", "O 92 (InGa2) 2.70 5.16 6.03 5.68 6.20 0.53", "O 86 (Ga3) 2.73 5.84 5.62 5.23 5.84 0.44", "O 129 (InGa2) 2.91 6.22 5.93 5.50 6.19 0.39", "O 130 (Ga3) 2.93 2.99 3.60 3.44 3.72 0.51", "O 116 (In2Ga) 3.27 5.30 5.37 5.08 5.57 0.94", "Ga 50 (4 O) 3.37 16.8 -11.4 -11.5 -11.8 0.14", "O 117 (InGa2) 3.37 5.60 -5.51 -5.22 -5.65 0.91", "In 1 (5 O) 3.42 -271 246 244 258 0.94", "Ga 35 (5 O, was 4 O) 3.62 -17.1 -23.8 -24.2 -24.7 0.50", "O 125 (InGa2) 3.75 5.48 5.92 5.62 6.08 0.27", "Ga 36 (5 O) 3.76 18.6 -15.3 -15.5 -15.9 0.92", "Ga 43 (4 O) 3.86 15.4 -14.4 -14.4 -15.0 0.73", "O 112 (InGa2) 3.93 5.00 4.76 4.44 4.99 0.40", "O 170 (InGa2) 3.97 5.32 5.25 4.84 5.49 0.51"]}, "run_times": ["r²SCAN ground state, with core levels and field gradients, in VASP, 2 runs (179 to 180 atoms): 732 to 736 s each on 16 vCPUs (AMD EPYC).", "LAK ground state, with core levels and field gradients, in VASP (179 atoms): 869 s on 16 vCPUs (Intel Xeon).", "HSE06 ground state, with core levels and field gradients, in VASP (179 atoms): 4,299 s on 16 vCPUs (AMD EPYC)."]}